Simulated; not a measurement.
{"formula": "SrLa8Ir5", "space_group": "C2/m", "property": "Mössbauer parameters", "of": {"nucleus": "193Ir"}, "method": {"name": "r²SCAN", "program": "dft", "known_error": "These runs use's own PAW data, which differ from the ground state's."}, "notes": ["Spin–orbit coupling is left out, which can move the gradients at and beside Ir. In our tests it moved some heavy elements' by next to nothing, and Bi's in Bi₂Se₃ by over half.", "Where the asymmetry is near 1, the signs and Vzz's axis say little."], "structure": {"cell": {"a": 21.924, "b": 4.277, "c": 10.386, "beta": 103.77}, "sites": [["Sr", "2a", 0, 0, 0], ["La", "4i", 0.0727, 0, 0.6536], ["La", "4i", 0.2569, 0, 0.338], ["La", "4i", 0.3214, 0, 0.0135], ["La", "4i", 0.403, 0, 0.6408], ["Ir", "2d", 0, 0.5, 0.5], ["Ir", "4i", 0.1665, 0, 0.5073], ["Ir", "4i", 0.2027, 0, 0.8205]], "relaxed_in": "r²SCAN", "starting_structure": "a calculated one from the Alexandria database"}, "values": {"sites": {"Ir1": {"isomer_shift_mm_per_s": 3.73, "quadrupole_splitting_mm_per_s": -1.58, "Vzz_1e21_V_per_m2": -9.21, "asymmetry": 0.83, "Vzz_axis": "at 79° to its shortest bond (to La)"}, "Ir2": {"isomer_shift_mm_per_s": 3.38, "quadrupole_splitting_mm_per_s": -2.64, "Vzz_1e21_V_per_m2": -17.1, "asymmetry": 0.07, "Vzz_axis": "towards a neighbouring Ir"}, "Ir3": {"isomer_shift_mm_per_s": 3.23, "quadrupole_splitting_mm_per_s": -2.3, "Vzz_1e21_V_per_m2": -14.3, "asymmetry": 0.52, "Vzz_axis": "towards a neighbouring Ir"}}, "mean_isomer_shift_mm_per_s": 3.39}, "ground_state": {"method": "r²SCAN", "program": "dft", "energy_above_hull_meV_per_atom": 15, "magnetic_order": "none"}, "notes_on_the_results": {"notes": ["The parameters are for atoms at rest. Velocities are for the γ ray of 73 keV. The splitting has the sign of eQVzz, for the ground level's tabulated quadrupole moment Q of +751 mb (Stone, IAEA, INDC(NDS)-0833, 2021). A site's number counts its element's sites in the structure's order.", "By Löwdin's projections in the DFT code, Ir1's d orbitals hold 8.18 electrons, and dxy + dx²−y² − (dxz + dyz)/2 − dz² is −0.02, with z along the axis of Vzz; Ir2's d orbitals hold 8.15 electrons, and dxy + dx²−y² − (dxz + dyz)/2 − dz² is +0.01, with z along the axis of Vzz; Ir3's d orbitals hold 8.13 electrons, and dxy + dx²−y² − (dxz + dyz)/2 − dz² is +0.04, with z along the axis of Vzz. These counts move charge from anions to cations, so they compare only between sites with like neighbours, and to about 0.03 electron. A positive imbalance makes Vzz more positive, but uneven p orbitals, which aren't counted, often outweigh it.", "The isomer shift is against Ir metal, from the density at the nucleus by a straight line that is fitted to the measured shifts of 7 sites. So few sites make the known error itself unsure, and five of them are complex ions, which we calculated in salts of our own choice."]}, "run_times": {"this_property": ["r²SCAN single point with electric field gradients (14 atoms, 450 k-points): 63 s on 16 vCPUs (Intel Xeon).", "r²SCAN single point with electric field gradients on a coarser k-mesh as a check (14 atoms, 192 k-points): 2.9 min on 4 vCPUs (Intel Xeon).", "r²SCAN single point (14 atoms, 192 k-points): 36 s on 16 vCPUs (AMD EPYC).", "Together these used 38 vCPU-minutes."]}}